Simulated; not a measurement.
{"formula": "ZrCo", "space_group": "Pm-3m", "property": "relaxed structure and ground state", "method": {"name": "revPBE", "program": "dft", "in_general": "The crystal is relaxed with density functional theory in a plane-wave PAW code, using revPBE, a GGA functional, with spin. DFT starts from a learned potential's guess (PET-MAD or PET-OMat) where that lies near the starting structure, and from the starting structure too where the guess goes far. A few collinear magnetic orders are tried wherever a moment survives, and the relaxation keeps the starting symmetry unless such an order lowers it. All this is at 0 K, for perfectly ordered crystals, without zero-point energy, spin–orbit coupling, a Hubbard U or long-range dispersion forces."}, "caution": "Some of these results are doubtful; see the notes after them.", "structure": {"cell": {"a": 3.216}, "sites": [["Zr", "1a", 0, 0, 0], ["Co", "1b", 0.5, 0.5, 0.5]], "relaxed_in": "revPBE", "starting_structure": "a measured one from the Crystallography Open Database", "before_relaxation": {"space_group": "Pm-3m", "cell": {"a": 3.194}, "sites": [["Zr", "1a", 0, 0, 0], ["Co", "1b", 0.5, 0.5, 0.5]]}}, "values": {"volume_Å3_per_atom": 16.63, "density_g_per_cm3": 7.5, "formation_energy_eV_per_atom": -0.303, "band_gap_eV": 0.0, "magnetic_order": "ferromagnetic", "net_spin_moment_μB_per_formula_unit": 0.95, "largest_atomic_spin_moment_μB": 1.14}, "measured": ["Measured at an unlisted temperature: a = 3.194 Å (Vestnik Moskovskogo Universiteta, Khimiya 23, 35, 1968; COD 1524036). The relaxed volume is 2.1% larger."], "notes_on_the_results": {"notes": ["Relaxed ZrCo: space group Pm-3m, 2 atoms in the primitive cell, 16.63 Å³ per atom, 7.50 g/cm³", "Neighbours: Zr has 8 Co at 2.79 Å and 6 Zr at 3.22 Å. Co has 8 Zr at 2.79 Å and 6 Co at 3.22 Å.", "Formation energy: −0.303 eV per atom, from hcp Zr (space group P6_3/mmc) and ferromagnetic hcp Co (space group P6_3/mmc).", "Magnetism: undecided, since the lowest states are too close to rank with confidence. One has opposed spins and no net moment, and the results here are for another, which is ferromagnetic, with a net moment of 0.95 μB per formula unit (μ₀M = 0.333 T). The moments within atomic spheres, whose radii are about 0.4 of each atom's shortest bond and so grow with it, are Zr −0.08, Co 1.14 μB.", "This is the lowest state found from six collinear starts. On the structure relaxed from parallel spins, rougher runs with fewer k-points give the states these energies in meV per Co, by the share of Co–Co pairs that are opposed: parallel, 0; 1/6 at 3.22 Å, +6.2; all at 3.22 Å (0.9 μB on Co), +28; 2/3 at 3.22 Å, +34. With each relaxed and with the full k-points, the best other state lies 0.2 meV per Co higher. The best other state turns over less often than the simplest orders do, as with two layers up and two down, or unevenly, as with one spin in four. The lowest of those simplest orders lies at +30 meV per Co with the full k-points. The list leaves out further states, from +36 up.", "Band gap (revPBE): none, so it is a metal. The density of states at the Fermi level, averaged over about 0.1 eV, is 0.67 per eV per atom. Its spin polarisation is 57%, in favour of the majority spin."]}, "run_times": {"this_calculation": ["The learned potential PET-OMat, first guess at the structure, which DFT may not use (2 atoms): 5 s on 4 vCPUs (AMD EPYC).", "revPBE single point, 8 runs: from 1 s (2 atoms, 1,458 k-points, light settings) to 13 s (8 atoms, 512 k-points, spin-polarised, light settings) on 4 vCPUs (AMD EPYC), summing to 36 s.", "revPBE single point (8 atoms, 1,728 k-points, spin-polarised): 33 s on 16 vCPUs (Intel Xeon).", "revPBE relaxation, 5 runs (spin-polarised): from 10 s (4 atoms, 8×8×8 k-mesh, 4 steps) to 69 s (8 atoms, 256 k-points, 9 steps) on 4 vCPUs (AMD EPYC), summing to 2.4 min.", "revPBE single point with band energies (2 atoms, 6,912 k-points, bands at 231 k-points, spin-polarised): 10 s on 4 vCPUs (AMD EPYC).", "Together these used 22 vCPU-minutes."]}}